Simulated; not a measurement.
{"formula": "NbMoGe", "space_group": "Pnma", "property": "electric field gradients and quadrupole couplings", "method": {"name": "r²SCAN", "program": "dft", "known_error": "In our tests on 74 crystals, 83 quadrupole couplings of various elements lay typically 10% from the measured ones, and within 25% four times in five, though small ones can be far off."}, "notes": ["The gradients are for atoms at rest. Vzz is the tensor's principal value of largest size. A coupling is the size of eQVzz/h, for the isotope's tabulated quadrupole moment Q (Stone, IAEA, INDC(NDS)-0833, 2021)."], "caution": "Some of these results are doubtful; see the notes after them.", "structure": {"cell": {"a": 6.885, "b": 3.424, "c": 8.224}, "sites": [["Nb", "4c", 0.0437, 0.25, 0.1608], ["Mo", "4c", 0.1339, 0.25, 0.5631], ["Ge", "4c", 0.2525, 0.25, 0.8579]], "relaxed_in": "r²SCAN", "starting_structure": "a calculated one from the Alexandria database"}, "values": {"sites": {"Nb": {"Vzz_1e21_V_per_m2": 3.25, "asymmetry": 0.1, "Vzz_axis": "at 52° to its shortest bond (to Ge)", "isotope": "93Nb", "quadrupole_coupling_size_MHz": 25.1, "highest_NQR_line_MHz": 4.19}, "Mo": {"Vzz_1e21_V_per_m2": -5.37, "asymmetry": 0.2, "isotope": "95Mo", "quadrupole_coupling_size_MHz": 2.86, "highest_NQR_line_MHz": 0.85}, "Ge": {"Vzz_1e21_V_per_m2": -4.45, "asymmetry": 0.32, "isotope": "73Ge", "quadrupole_coupling_size_MHz": 21.1, "highest_NQR_line_MHz": 3.49}}}, "ground_state": {"method": "r²SCAN", "program": "dft", "energy_above_hull_meV_per_atom": 59, "magnetic_order": "none"}, "notes_on_the_results": {"notes": ["Among the atoms of Nb, Vzz lies along 2 different directions.", "By Löwdin's projections, Nb's d orbitals hold 4.32 electrons, and dxy + dx²−y² − (dxz + dyz)/2 − dz² is +0.04, with z along the axis of Vzz. These counts move charge from anions to cations, so they compare only between sites with like neighbours, and to about 0.03 electron. A positive imbalance makes Vzz more positive, but uneven p orbitals, which aren't counted, often outweigh it.", "At Mo and Ge, a coarser mesh of k-points may change the gradient by up to a quarter, or by 0.04 × 10²¹ V/m² where it is small."]}, "run_times": {"this_property": ["r²SCAN single point with electric field gradients, 2 runs (12 atoms): 9 s (480 k-points) and 17 s (980 k-points) on 16 vCPUs.", "r²SCAN single point (12 atoms, 480 k-points): 15 s on 16 vCPUs (Intel Xeon).", "Together these used 11 vCPU-minutes."]}}